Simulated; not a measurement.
{"formula": "Cu6In", "space_group": "R-3", "property": "electric field gradients and quadrupole couplings", "method": {"name": "r²SCAN", "program": "dft", "known_error": "In our tests on 74 crystals, 83 quadrupole couplings of various elements lay typically 10% from the measured ones, and within 25% four times in five, though small ones can be far off."}, "notes": ["The gradients are for atoms at rest. Vzz is the tensor's principal value of largest size. A coupling is the size of eQVzz/h, for the isotope's tabulated quadrupole moment Q (Stone, IAEA, INDC(NDS)-0833, 2021).", "Spin–orbit coupling is left out, which can move the gradients at and beside In. In our tests it moved some heavy elements' by next to nothing, and Bi's in Bi₂Se₃ by over half."], "caution": "Some of these results are doubtful; see the notes after them.", "values": {"sites": {"Cu": {"Vzz_1e21_V_per_m2": -1.6, "asymmetry": 0.67, "Vzz_axis": "at 28° to its shortest bond (to Cu)", "isotope": "63Cu", "quadrupole_coupling_size_MHz": 8.5, "highest_NQR_line_MHz": 4.56}, "In": {"Vzz_1e21_V_per_m2": -2.29, "asymmetry": 0.0, "isotope": "115In", "quadrupole_coupling_size_MHz": 42.7, "highest_NQR_line_MHz": 7.12}}}, "structure": {"cell": {"a": 10.916, "c": 2.637}, "sites": [["Cu", "18f", 0.0562, 0.2512, 0.5959], ["In", "3a", 0, 0, 0]], "relaxed_in": "r²SCAN", "starting_structure": "a guess, made by putting other elements into a known structure and scaling its cell"}, "ground_state": {"method": "r²SCAN", "program": "dft", "energy_above_hull_meV_per_atom": 107, "magnetic_order": "none"}, "notes_on_the_results": {"notes": ["By Löwdin's projections, Cu's d orbitals hold 9.80 electrons, and dxy + dx²−y² − (dxz + dyz)/2 − dz² is −0.01, with z along the axis of Vzz. These counts move charge from anions to cations, so they compare only between sites with like neighbours, and to about 0.03 electron. A positive imbalance makes Vzz more positive, but uneven p orbitals, which aren't counted, often outweigh it.", "At In, a coarser mesh of k-points may change the gradient by up to a quarter, or by 0.04 × 10²¹ V/m² where it is small."]}, "run_times": {"this_property": ["r²SCAN single point with electric field gradients, 2 runs (7 atoms): 12 s (2,160 k-points) and 23 s (5,120 k-points) on 16 vCPUs (AMD EPYC).", "r²SCAN single point (7 atoms, 1,280 k-points): 33 s on 4 vCPUs (AMD EPYC).", "Together these used 12 vCPU-minutes."]}}